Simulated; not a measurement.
{"formula": "SrCa2Mg9", "space_group": "R-3m", "property": "plasma frequency and Fermi velocity", "method": {"name": "r²SCAN", "program": "The DFT code and BoltzTraP2 26.3.1", "known_error": "In our tests on 28 metals, its plasma frequencies missed the measured ones by 13% in the median and were mostly too high, most of all in the magnets Fe and FeSn, at 1.7 and 2.6 times the measured."}, "notes": ["BoltzTraP2 interpolated the bands from 1248 irreducible k-points. The sums over the Fermi surface are at 300 K, without spin–orbit coupling. The plasma frequency is Drude's, unscreened. All electrons are taken to have one mean free path λ, which isn't calculated. Correlations that make electrons heavier are left out."], "structure": {"cell": {"a": 6.231, "c": 30.014}, "sites": [["Sr", "3a", 0, 0, 0], ["Ca", "6c", 0, 0, 0.1438], ["Mg", "3b", 0, 0, 0.5], ["Mg", "6c", 0, 0, 0.3336], ["Mg", "18h", 0.1651, 0.8349, 0.2494]], "relaxed_in": "r²SCAN", "starting_structure": "a calculated one from the Alexandria database"}, "values": {"plasma_frequency_eV": 4.49, "rms_fermi_velocity_1e5_m_per_s": 6.11, "resistivity_times_mean_free_path_1e-16_ohm_m2": 16.4, "lowest_plasma_frequency_eV": 4.36, "highest_plasma_frequency_eV": 4.73, "resistivity_times_mean_free_path_along_best_axis_1e-16_ohm_m2": 15.3, "resistivity_times_mean_free_path_along_worst_axis_1e-16_ohm_m2": 17.0}, "ground_state": {"method": "r²SCAN", "program": "dft", "energy_above_hull_meV_per_atom": 8, "magnetic_order": "none"}, "notes_on_the_results": {"notes": ["The plasma frequency is 4.36 eV in the ab plane and 4.73 along c, with a root mean square of 4.49. On their own k-mesh, these sums have 0.58 states per eV and atom at the Fermi level.", "The resistivity times λ is 17.0 × 10⁻¹⁶ Ω m² in the ab plane and 15.3 along c, with a harmonic mean of 16.4."]}, "run_times": {"this_property": ["r²SCAN single point with band energies, 9 runs (12 atoms, 196 k-points): from 7 s (bands at 35 k-points) to 44 s (bands at 1,248 k-points) on 16 vCPUs (AMD EPYC), summing to 2.9 min.", "BoltzTraP2, band interpolation and Boltzmann transport, 5 runs (12 atoms): from 3 s (9 bands, 35 irreducible k-points) to 15 s (8 bands, 1,248 irreducible k-points) on 4 vCPUs (AMD EPYC), summing to 37 s.", "Together these used 48 vCPU-minutes."]}}